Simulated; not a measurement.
{"formula": "C14H14O5", "space_group": "P-1", "property": "orbital make-up of the electronic states", "method": {"name": "r²SCAN+rVV10, with Löwdin's projections of the states", "program": "our DFT code", "known_error": "In our tests on 61 crystals, our DFT code and VASP agreed within 0.05 eV on a centre and 1 point on a share nine times in ten, but another choice of orbitals often changes a share by 10 to 60% of itself, and typically moves a centre by 0.1 eV, or by 0.3 for an early metal's d and 0.7 for a metal's p."}, "notes": ["Our DFT code projects the states on free atoms' orbitals, made orthogonal by Löwdin's method, and our own script averages over energy, so counts and shares are approximate.", "A shell's centre is the mean energy of the middle 80% of its filled states, over all its element's atoms, and its marks are the means around their 10% and 90% points. Its count includes its share of the bonds, so a formally empty shell has one too.", "What a shell has below the lowest energy that is counted, as in the 2s bands of N, O and F, is left out, so its count can be short.", "Energies are from the valence-band top, and states are counted down to −12 eV. A shell may have gaps between its marks, so its centre is a mean and needn't be a level. Weight in a distant band can pull a mark far out, and the centre too.", "The shares of the highest filled and the lowest empty state are means over any states that are degenerate with them. Those within 0.3 eV can differ, since a flatter band nearby can outweigh that state.", "The rest of the states lies in shells that aren't named, such as most elements' outer s, or in no orbital, as between the atoms.", "The remaining notes are on the crystal's structure and ground state.", "In a crystal of molecules, the gap in r²SCAN+rVV10 was typically 35 to 45% narrower than by G₀W₀ in our tests."], "values": {"filled_shells": {"C 2p": {"electrons_per_atom": 2.7, "centre_eV": -4.92, "lower_mark_eV": -9.7, "upper_mark_eV": -1.5}, "H 1s": {"electrons_per_atom": 0.7, "centre_eV": -5.14, "lower_mark_eV": -9.8, "upper_mark_eV": -2.1}, "O 2p": {"electrons_per_atom": 4.4, "centre_eV": -4.17, "lower_mark_eV": -9.0, "upper_mark_eV": -1.1}}, "shares_within_0.3_eV_of_the_valence_band_top_percent": {"C 2p": 84, "O 2p": 15, "the rest": 1}, "shares_within_0.3_eV_of_the_conduction_band_bottom_percent": {"C 2p": 82, "O 2p": 15, "the rest": 2}, "shares_of_the_highest_filled_state_percent": {"C 2p": 89, "O 2p": 10, "the rest": 1}, "shares_of_the_lowest_empty_state_percent": {"C 2p": 82, "O 2p": 15, "the rest": 3}}, "structure": {"cell": {"a": 6.847, "b": 9.345, "c": 9.947, "alpha": 64.51, "beta": 80.52, "gamma": 85.93}, "sites": [["C", "2i", -0.0055, 0.2563, 0.4876], ["C", "2i", 0.0577, 0.7348, 0.9166], ["C", "2i", 0.1134, 0.3917, 0.3569], ["C", "2i", 0.1245, 0.1122, 0.5605], ["C", "2i", 0.2196, 0.6391, 0.9159], ["C", "2i", 0.2628, 0.7851, 0.039], ["C", "2i", 0.2922, 0.4339, 0.4064], ["C", "2i", 0.3005, 0.8687, 0.1198], ["C", "2i", 0.3027, 0.1566, 0.6057], ["C", "2i", 0.3511, 0.6713, 0.9935], ["C", "2i", 0.3658, 0.2241, 0.8009], ["C", "2i", 0.4227, 0.2888, 0.4741], ["C", "2i", 0.4366, 0.986, 0.2573], ["C", "2i", 0.4539, 0.8698, 0.1929], ["H", "2i", 0.0191, 0.4959, 0.3105], ["H", "2i", 0.074, 0.7034, 0.4272], ["H", "2i", 0.0798, 0.2478, 0.1279], ["H", "2i", 0.0414, 0.0198, 0.6596], ["H", "2i", 0.1258, 0.7796, 0.5514], ["H", "2i", 0.1671, 0.3555, 0.2662], ["H", "2i", 0.1814, 0.0632, 0.4799], ["H", "2i", 0.1817, 0.9509, 0.1245], ["H", "2i", 0.2382, 0.5556, 0.8662], ["H", "2i", 0.2423, 0.4801, 0.4905], ["H", "2i", 0.38, 0.5265, 0.3109], ["H", "2i", 0.4506, 0.6819, 0.4882], ["H", "2i", 0.4956, 0.6225, 0.0145], ["H", "2i", 0.48, 0.2429, 0.3908], ["O", "2i", 0.0805, 0.8234, 0.9879], ["O", "2i", 0.2313, 0.2061, 0.7231], ["O", "2i", 0.3083, 0.0866, 0.2392], ["O", "2i", 0.324, 0.3108, 0.8638], ["O", "2i", 0.4208, 0.016, 0.6629]], "relaxed_in": "r²SCAN+rVV10", "starting_structure": "a measured one from the Crystallography Open Database"}, "ground_state": {"method": "r²SCAN+rVV10", "program": "our DFT code", "energy_above_hull_meV_per_atom": 214, "magnetic_order": "none"}, "notes_on_the_results": {"notes": ["The remaining notes are on the crystal's structure and ground state.", "Its volume ends 8% smaller than in the measured structure from which it began. The calculation leaves out thermal and zero-point expansion."]}, "run_times": {"this_property": ["Our DFT code, r²SCAN+rVV10 single point with density of states (66 atoms, 36 k-points, 392-point k-mesh for the density of states): 2.9 min on 16 vCPUs (Intel Xeon)."]}}